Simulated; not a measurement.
{"formula": "CaMn2(P2O7)2", "space_group": "P1", "property": "relaxed structure and formation energy", "method": {"name": "r²SCAN+U (U = 1.7 eV on Mn)", "program": "dft", "known_error": "On oxides and halides with a U in our tests, it missed measured formation enthalpies by 0.03 eV per atom and volumes by 1% on average. Its competing phases and elements may have used any of our builds. Put on one zero, their energies agreed within 0.13 meV per atom in nine of ten, but about one magnetic run in fifty ended in another state."}, "notes": ["A learned potential took the relaxation's first steps, and DFT finished it. No distortion of lower symmetry was looked for, except any that an order of spins or orbitals brings, so the crystal may be unstable against one.", "The hull is built from a list of measured and predicted phases of these elements, in the same method. Most of those were relaxed by a learned potential and then loosely by DFT, which in a few left the potential's cell as it was.", "The energies of the metals with a U, and of O₂, F₂ and Cl₂, each have a shift that is fitted to measured formation enthalpies.", "A label such as Mn1 counts that element's sites, in the structure's order.", "The formation energy is relative to fcc Ca, Mn's fitted energy, black P (measured enthalpies usually start from red P or else from white P, which lies higher) and O₂'s fitted energy.", "In our tests on oxides, the gap in r²SCAN with a U missed measured ones by 0.5 eV on average, and was about as often too wide as too narrow.", "r²SCAN+U can choose the wrong magnetic order, or give one to a crystal that really has none."], "caution": "Some of these results are doubtful; see the notes after them.", "values": {"formation_energy_eV_per_atom": -2.504, "energy_above_hull_meV_per_atom": 42, "band_gap_eV": 1.68, "gap_is_direct": false, "least_direct_gap_eV": 1.72, "density_g_per_cm3": 2.75, "volume_Å3_per_atom": 14.3, "magnetic_order": "ferromagnetic", "kind_of_order_is_decided_in_this_method": false, "net_moment_μB_per_formula_unit": 8.0, "dimensions_of_bonding": 3, "is_polar": true, "nearest_neighbours_Å": {"P–O": 1.49, "Mn–O": 1.86, "Ca–O": 2.26}, "neighbours": {"Ca": "6 O at 2.26 to 2.58 Å", "Mn1 and Mn2": "5 O at 1.86 to 2.13 Å", "P1, P2, P3 and P4": "4 O at 1.49 to 1.64 Å", "O1, O7, O12 and O13": "1 P at 1.52 to 1.56 Å, 1 Mn at 1.94 to 2.13 Å and 1 Ca at 2.36 to 2.58 Å", "O2, O3, O4, O5, O8 and O14": "1 P at 1.50 to 1.54 Å and 1 Mn at 1.86 to 1.94 Å (P–O–Mn 126 to 136°)", "O6 and O11": "1 P at 1.49 to 1.50 Å and 1 Ca at 2.26 to 2.30 Å", "O9 and O10": "2 P at 1.58 to 1.64 Å (123 to 124° apart)"}, "shortest_distances_of_other_pairs_Å": {"Ca–Mn": 3.24}, "lowest_mixture_of_other_formulas": [{"formula": "MnPO4", "space_group": "P2_1/c", "share_of_atoms": 0.571, "formation_energy_eV_per_atom": -2.34, "structure_is_by_analogy": true}, {"formula": "CaP2O6", "space_group": "Cc", "share_of_atoms": 0.429, "formation_energy_eV_per_atom": -2.82}], "energy_above_that_mixture_meV_per_atom": 42}, "structure": {"cell": {"a": 5.223, "b": 6.018, "c": 10.263, "alpha": 74.87, "beta": 86.92, "gamma": 74.64}, "sites": [["Ca", "1a", -0.0006, 0.0036, -0.0009], ["Mn", "1a", 0.0772, 0.9471, 0.6351], ["Mn", "1a", 0.0941, 0.5938, 0.2806], ["P", "1a", 0.2138, 0.4431, 0.5893], ["P", "1a", 0.5203, 0.045, 0.7798], ["P", "1a", 0.6461, 0.5006, 0.1226], ["P", "1a", 0.9319, 0.118, 0.3301], ["O", "1a", 0.0187, 0.9385, 0.2433], ["O", "1a", 0.0345, 0.2784, 0.5969], ["O", "1a", 0.0948, 0.6236, 0.6692], ["O", "1a", 0.1367, 0.2626, 0.3172], ["O", "1a", 0.274, 0.5605, 0.4439], ["O", "1a", 0.3688, 0.0969, 0.9009], ["O", "1a", 0.354, 0.6325, 0.114], ["O", "1a", 0.4173, 0.8784, 0.7177], ["O", "1a", 0.4884, 0.2885, 0.6595], ["O", "1a", 0.6639, 0.3003, 0.2669], ["O", "1a", 0.7583, 0.373, 0.018], ["O", "1a", 0.8205, 0.9628, 0.8032], ["O", "1a", 0.8151, 0.6647, 0.1477], ["O", "1a", 0.8724, -0.0009, 0.4724]], "relaxed_in": "r²SCAN+U (U = 1.7 eV on Mn)", "before_relaxation": {"source": "a calculated one from the Alexandria database", "space_group": "P1", "cell": {"a": 5.299, "b": 6.098, "c": 10.394, "alpha": 75.48, "beta": 87.09, "gamma": 74.61}, "sites": [["Ca", "1a", 0, 0, 0], ["Mn", "1a", 0.07, 0.9535, 0.6352], ["Mn", "1a", 0.1014, 0.5885, 0.2802], ["P", "1a", 0.2076, 0.4468, 0.5906], ["P", "1a", 0.5122, 0.0512, 0.78], ["P", "1a", 0.6524, 0.4949, 0.1228], ["P", "1a", 0.9367, 0.116, 0.3289], ["O", "1a", 0.0214, 0.9355, 0.2427], ["O", "1a", 0.027, 0.2848, 0.5981], ["O", "1a", 0.0881, 0.6291, 0.6692], ["O", "1a", 0.1432, 0.2567, 0.3166], ["O", "1a", 0.2718, 0.5585, 0.4468], ["O", "1a", 0.3602, 0.0989, 0.901], ["O", "1a", 0.3629, 0.6279, 0.1153], ["O", "1a", 0.4128, 0.885, 0.7159], ["O", "1a", 0.4795, 0.294, 0.6624], ["O", "1a", 0.6705, 0.2984, 0.2665], ["O", "1a", 0.7605, 0.3652, 0.0188], ["O", "1a", 0.8108, 0.9706, 0.8032], ["O", "1a", 0.8224, 0.6584, 0.1465], ["O", "1a", 0.8749, 0.001, 0.4698]]}}, "notes_on_the_results": {"notes": ["The lowest orders that were compared lie within 1 meV per magnetic atom of each other, so in this method the crystal would order only below about 10 K, if at all, unless other pairs of spins couple more strongly.", "Through its 6 O, Ca shares a face with 1 Mn, and corners with 1 Mn and 6 P. Through its 5 O, Mn1 shares corners with 1 Ca and 5 P. Through its 5 O, Mn2 shares a face with 1 Ca, and corners with 5 P. Through its 4 O, each P shares corners with 0 to 3 Ca, 2 to 3 Mn and 1 P (P–O–P 123 to 124°).", "Another structure of this formula, one from the Materials Project in space group P1 too but with its atoms arranged differently, lies 14 meV per atom below the crystal. That structure has a formation energy of −2.518 eV per atom and 12.1 Å³ per atom, and is listed with 21 atoms in its primitive cell. On its own mesh of k-points, that structure's gap is 1.4 eV in r²SCAN+U (a full calculation may find another magnetic order, and a gap that differs by about 1 eV).", "The magnetic order is undecided, since the lowest states are too close to rank with confidence.", "Occupations of the d shells' natural orbitals, out of 1 for each spin, with U = 1.7 eV on Mn: Mn1, majority 0.99 × 3, 0.98, 0.41 and minority 0.24, 0.11, 0.09, 0.08, 0.07; Mn2, majority 1.00, 0.99 × 2, 0.98, 0.42 and minority 0.24, 0.11, 0.09, 0.07, 0.06.", "The electrons with a U may settle in several states, and this is the lowest that a search found in this cell.", "The band gap is indirect, from the zone-boundary point k = (0.5, 0, 0) to Γ. Both edges of the gap belong to the majority spin. The least direct gap within one spin lies at the zone-boundary point k = (0.5, 0, 0). Here k is in the reciprocal axes of the conventional cell."]}, "run_times": {"relaxation_and_ground_state": ["The learned potential PET-OMat, first guess at the structure, which DFT may not use (21 atoms): 16 s on 4 vCPUs (AMD EPYC).", "r²SCAN+U single point, 25 runs (spin-polarised): from 12 s (21 atoms, 36 k-points, light settings) to 1.9 min (42 atoms, 72 k-points) on 16 vCPUs (AMD EPYC), summing to 11 min.", "r²SCAN+U single point, 2 runs (21 atoms, 18 k-points, spin-polarised, light settings): 18 to 19 s each on 4 vCPUs (AMD EPYC).", "r²SCAN+U search for the lowest filling of the orbitals, 2 runs (21 atoms, 12 k-points, spin-polarised, light settings): 23 to 49 s each on 4 vCPUs (AMD EPYC).", "r²SCAN+U relaxation (21 atoms, 36 k-points, spin-polarised, 7 steps): 35 s on 16 vCPUs (AMD EPYC).", "r²SCAN+U single point with band energies, 2 runs (21 atoms, 144 k-points, spin-polarised): 46 s (bands at 69 k-points) and 86 s (bands at 142 k-points) on 16 vCPUs (AMD EPYC).", "Together these used 3.7 vCPU-hours."]}}